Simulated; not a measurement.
{"formula": "Co8RhS8", "space_group": "Fm-3m", "property": "electron–phonon coupling and superconductivity", "method": {"name": "An attempt at harmonic phonons and their coupling to the electrons by linear response in r²SCAN, without spin–orbit coupling, and then at the isotropic Eliashberg equations, with an assumed μ* of 0.13, the conventional value (arXiv:cond-mat/9604124), which we take at the phonons' root mean square energy", "program": "dft", "known_error": "In our tests on 39 superconductors it gave 0.3 to 5.5 times the measured transition temperature, and typically 1.3 times, on 20 its λ was typically 1.5 times the value inferred from experiment, and a few metals that hardly superconduct, or don't, got transitions of up to 12 K."}, "notes": ["The remaining notes are on the crystal's structure and ground state.", "r²SCAN puts the magnetic metals Cr, Fe and Co too low in energy beside many of their compounds, so this crystal's energy above the hull may be too high."], "caution": "Some of these results are doubtful; see the notes after them.", "structure": {"cell": {"a": 9.83}, "sites": [["Co", "32f", 0.3739, 0.3739, 0.3739], ["Rh", "4a", 0, 0, 0], ["S", "8c", 0.25, 0.25, 0.25], ["S", "24e", 0.2438, 0, 0]], "relaxed_in": "r²SCAN", "starting_structure": "a calculated one from the Materials Project"}, "values": {"electron_phonon_coupling_lambda": null, "superconducting_temperature_K": null}, "ground_state": {"method": "r²SCAN", "program": "dft", "energy_above_hull_meV_per_atom": 12, "magnetic_order": "antiferromagnetic", "kind_of_order_is_decided_in_this_method": false}, "notes_on_the_results": {"notes": ["No value is given. The ground state has moments, which a run in PBEsol didn't keep, and this calculation is of the crystal without them.", "The run's numbers follow all the same. They may be far off.", "The DFT code relaxed the crystal again in r²SCAN, where its volume is 0.6% smaller. Linear response gave its harmonic phonons and their coupling to the electrons, on a mesh that stands for a supercell 14 Å wide. The electrons' smearing of 0.4 eV, with which the phonons were calculated, can hide a weak charge-density wave. For the sums over the Fermi surface, the phonons and their coupling were interpolated onto a much denser mesh.", "Coupling: λ = 0.11, with 0.27 states per eV per atom at r²SCAN's Fermi level. The phonons that couple have a logarithmic mean of 27.0 meV and a root mean square of 33.0 meV, so λ⟨ω²⟩ = 114 meV². That product goes inversely as the mass of the atoms that move, so it weighs light atoms most, and compares the strength of scattering only between crystals of like masses. The highest phonon is 60.0 meV.", "Phonons under 28.6 meV give half of λ. By wavevector, the 45% of the zone that couples most strongly gives half. The three lowest of the 51 branches give 9%. By the atoms that move, Co gives 0.06, Rh gives 0.01 and S gives 0.04.", "Transition: the isotropic Eliashberg equations give none down to 0.1 K with an assumed repulsion of μ* = 0.13, or even 0.10.", "The coupling makes the electrons 1 + λ = 1.11 times as heavy, and with that their heat capacity over the temperature is γ = 12.01 mJ/(mol K²) per formula unit. The bands alone give a plasma energy of E = 2.3 eV and a Fermi speed of v = 0.32 × 10⁶ m/s, in the mean over directions. With no isotropic transition, no gap, penetration depth or coherence length is given.", "With an eighth of the points on the mesh for the Fermi surface, λ comes out 4% lower. The full mesh's density of states is within 3% of the converged one. The phonons' own mesh wasn't refined.", "The remaining notes are on the crystal's structure and ground state.", "The magnetic order is undecided, since the lowest states are too close to rank with confidence. DFT often gives a metal weak moments that the real one lacks, so this one's may not be real."]}, "run_times": {"this_property": ["r²SCAN single point, 2 runs (17 atoms): 11 s (4×4×4 k-mesh) and 13 s (7×7×7 k-mesh) on 4 vCPUs (AMD EPYC).", "r²SCAN relaxation (17 atoms, 6×6×6 k-mesh, 5 steps): 11 s on 16 vCPUs (AMD EPYC).", "r²SCAN DFPT electron–phonon coupling with its ground state, Boltzmann resistivity and Eliashberg equations (17 atoms, 4×4×4 k-mesh, 2×2×2 q-mesh, 12×12×12 fine k- and q-mesh): 37 min on 60 vCPUs (AMD EPYC).", "Together these used 37 vCPU-hours."]}}